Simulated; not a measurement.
{"formula": "La5Si2P2", "space_group": "Cmce", "property": "magnetic moments under pressure", "method": {"name": "r²SCAN+rVV10, from cells of slightly less and more volume with the shape and atoms relaxed, at 0 K", "program": "dft", "known_error": "In our tests of r²SCAN on three strongly magnetic metals, the net moment's fall with pressure was within 12% of the measured one in two of them, but three times too small in YFe₂, and in 29 crystals whose d ln m/d ln V was 1 or more, another meta-GGA found no magnetic order in half, and typically differed by a factor of two in the rest."}, "caution": "The crystal's structure or ground state is in some doubt; see the notes after the results.", "structure": {"cell": {"a": 15.098, "b": 7.925, "c": 8.039}, "sites": [["La", "4a", 0, 0, 0], ["La", "16g", 0.1428, 0.1762, 0.3305], ["Si", "8f", 0, 0.1107, 0.6109], ["P", "8d", 0.2, 0, 0]], "relaxed_in": "r²SCAN+rVV10", "starting_structure": "a calculated one from the Alexandria database"}, "values": {"log_moment_slope_with_log_volume": 8.16, "hydrostatic_bulk_modulus_GPa": 69.1}, "ground_state": {"method": "r²SCAN+rVV10", "program": "dft", "energy_above_hull_meV_per_atom": 14, "magnetic_order": "ferromagnetic", "kind_of_order_is_decided_in_this_method": false}, "notes_on_the_results": {"notes": ["With 2% less and more volume (steps of 0.02 in ln V), and the shape and atoms relaxed, in the same magnetic order, the pressure changes by +1.44 and −1.33 GPa, which is a bulk modulus of 69.1 GPa. Each 1% of volume changes a by 0.35%, b by 0.32% and c by 0.33%.", "The integral of the spin density's size, which is 0.08 μB per atom, changes by −18.22% when squeezed and by +14.43% when stretched, so d ln m/d ln V is 8.16. The net moment changes by −0.124 and +0.097 μB per formula unit.", "The remaining notes are on the crystal's structure and ground state.", "The magnetic order is undecided, since the lowest states are too close to rank with confidence. DFT often gives a metal weak moments that the real one lacks, so this one's may not be real."]}, "run_times": {"this_property": ["r²SCAN+rVV10 relaxation in a fixed cell, 6 runs (18 atoms, 200 k-points, spin-polarised): from 47 s (1 step) to 2.0 min (4 steps) on 16 vCPUs (AMD EPYC), summing to 9.0 min."]}}